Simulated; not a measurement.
{"material": "amorphous SiO₂/largely crystalline HfO₂ with an oxide layer of 75% Al and 25% Ho", "family": "dipole layers between amorphous silica and largely crystalline hafnia", "design": {"dopant": "Al", "codopant": "Ho", "share": 25}, "added_cations_1e14_per_cm2": {"Al": 5.44, "Ho": 1.81}, "method": "Learned potentials made this structure. NEP89 quenched the two films, and PET-MAD relaxed them, and then, with every mass set to 25 u, melted the middle of the stack at 5000 K, held it at 3200 K for 4.5 ps, cooled it to 1400 K in 9 ps and then to 100 K, and relaxed it. r²SCAN in our DFT code at 500 eV (PAW, Γ point, dipole correction) then relaxed it for up to 12 steps, towards 0.12 eV/Å. Atoms tagged 0 stayed where the potentials put them, and those tagged 2 moved as one body. The undoped stacks' and crystalline oxides' values were calculated beforehand in our DFT code, with the same PAW files. A threshold shift is the vacuum step of a blank, which is the same stack with a layer of HfO₂, less this stack's. The learned potential is poor for open 4f shells, so it melted Y in place of Ho, and only the DFT relaxation tells the two apart. There Ho is trivalent, with its 4f electrons held in the core, so their levels are left out of the gap.", "check_against_measurements": "This method missed its check: for six elements, differences between mean shifts were 0.32 V off, where 0.25 was allowed and predicting no change gives 0.44. That supports a large change's direction, and not its size. The other quantities are unchecked. Measured with Al alone, in other stacks: +40 mV for each 10¹⁴/cm² (Suarez-Segovia et al., IEEE Electron Device Letters), and +0.12 V for 0.56 nm of its oxide (Zheng et al., IEEE Transactions on Electron Devices, 2022). No measured shift was compared for Ho.", "limits": "There is no silicon channel, gate metal or fixed charge, and the layer was put at the interface by hand. The potentials have no explicit long-range electrostatics. PET-MAD's energies favour large dipoles more than r²SCAN's do, so it probably exaggerates differences between layers. The slab's free faces can set its gap. The melt's height is fixed by an assumed volume for each oxide, which the added thickness mostly repeats.", "note": "This is one small glass. Its step scatters from glass to glass by 0.6 to 1.2 V, depending on the layer, so only the mean of many is a prediction. A state's shares are as our DFT code divides it among the atoms, and another division would give other shares.", "caution": "Some of these results are doubtful; see the notes after them.", "zero_of_the_shifts": "The blank only adds HfO₂ to HfO₂, which should shift nothing, yet its vacuum step lies 0.26 ± 0.05 V from that of the stack with no layer, for an unknown cause. So the zero of these shifts is unsure by about that much, and those from the blank were mostly more negative than the measured ones.", "threshold_shift_of_all_cells_V": {"mean": 0.084, "standard_error": 0.072, "cells": 127, "mean_from_the_stack_with_no_layer": 0.348}, "r2SCAN": {"vacuum_step_hafnia_less_silica_eV": -1.615, "slab_gap_eV": 3.873, "highest_filled_state_shares": {"Si": 0.0, "O": 0.93, "Hf": 0.01, "Al": 0.02, "Ho": 0.03}, "lowest_empty_state_shares": {"Si": 0.0, "O": 0.4, "Hf": 0.59, "Al": 0.0, "Ho": 0.01}, "threshold_shift_V": -0.302, "largest_force_left_eV_per_angstrom": 0.115, "dopants": {"Al": {"effective_coordination_number": 4.36, "oxygen_bond_angstrom": 1.813, "share_of_its_oxygens_on_Si": 0.27, "share_of_its_oxygens_on_Hf": 0.77}, "Ho": {"effective_coordination_number": 4.99, "oxygen_bond_angstrom": 2.191, "share_of_its_oxygens_on_Si": 0.18, "share_of_its_oxygens_on_Hf": 0.82}}, "Si_O_Si_bridges": 43, "oxygens_on_one_Si": 10, "O_O_bonds": 0}, "structure_from_the_learned_potentials": {"cell_angstrom": [10.5, 10.5, 28.0], "elements": "Si Si O O Si O Si O O O O O Si O O O Si O O O O Si O O Si O O O O O Si O O O O O O Si O O Si O O O Si O O O O O O Si O Si O O O Si O Si Si O Si Si Si Si Si O Si O Si O O O O Hf O Hf O O Hf O O Hf Hf Hf O Hf Hf O Hf O O O O O O O O Hf Hf O O O Hf Hf O Hf O O O O O Hf O O Hf Hf O O O Hf O O O O O Hf O O O Hf Hf O O O O Hf Hf Hf O O O O O Al O Ho Ho O Al O O O O Al O O Al O Al O Al O", "tags": "11101100101010010100111100111001100011101110011100100000011110100000011022212222111112112111122221212221221222112112221111211121112221221121212111111111111111111111", "positions_angstrom": [[1.062, 5.736, 15.78], [0.092, 3.915, 11.135], [9.29, 7.61, 9.828], [8.092, 8.083, 7.483], [0.064, 2.178, 8.583], [7.917, 0.666, 11.999], [3.524, 4.917, 7.509], [3.116, 3.634, 6.564], [2.679, 8.071, 12.652], [4.098, 6.416, 5.017], [4.135, 3.73, 11.237], [0.769, 2.7, 5.588], [1.706, 7.859, 13.916], [2.774, 8.664, 5.987], [2.64, 6.227, 7.15], [7.786, 1.306, 9.354], [5.498, 5.743, 5.649], [10.44, 2.651, 10.11], [1.29, 6.825, 5.061], [4.812, 10.078, 5.581], [3.699, 8.726, 10.258], [3.088, 4.845, 10.571], [0.236, 3.469, 12.64], [1.29, 8.888, 8.935], [6.309, 0.128, 5.775], [5.06, 5.32, 7.156], [5.243, 8.082, 12.286], [1.507, 4.698, 10.809], [3.386, 4.576, 9.033], [6.863, 2.955, 7.218], [2.055, 2.389, 6.544], [5.388, 2.115, 9.339], [6.86, 2.325, 17.24], [10.346, 6.828, 7.402], [1.585, 2.335, 8.102], [8.13, 5.674, 8.496], [0.211, 7.898, 13.393], [8.169, 0.192, 10.502], [6.057, 2.542, 12.133], [6.619, 6.899, 5.593], [0.471, 10.179, 9.567], [10.318, 0.588, 8.384], [7.192, 6.546, 10.786], [3.594, 10.123, 8.016], [2.75, 7.057, 5.756], [6.679, 4.136, 10.139], [3.661, 6.239, 11.112], [7.35, 9.293, 10.238], [6.418, 1.572, 5.016], [9.166, 7.465, 5.161], [9.748, 10.162, 10.609], [3.431, 10.082, 6.41], [10.021, 4.987, 5.651], [7.791, 7.989, 5.876], [2.642, 0.963, 6.046], [6.151, 4.342, 5.042], [6.517, 0.387, 7.36], [3.84, 7.791, 11.58], [9.241, 4.801, 10.804], [2.753, 9.613, 9.322], [5.593, 3.061, 10.674], [9.66, 3.036, 7.571], [7.848, 5.23, 10.061], [9.029, 7.041, 8.322], [10.364, 6.546, 5.791], [6.956, 3.012, 5.585], [6.589, 1.735, 8.246], [8.534, 3.008, 5.189], [9.867, 3.431, 5.996], [1.918, 0.298, 10.135], [8.019, 7.948, 10.85], [7.341, 9.453, 5.323], [5.956, 7.397, 22.978], [8.349, 9.146, 20.971], [3.149, 0.396, 22.926], [5.74, 3.962, 17.727], [5.628, 2.147, 21.167], [9.766, 0.393, 21.456], [5.956, 0.398, 22.978], [3.099, 9.148, 20.969], [0.594, 3.473, 17.468], [1.941, 1.83, 17.216], [1.073, 1.571, 14.894], [0.411, 0.228, 16.325], [6.344, 7.444, 13.796], [7.1, 9.146, 22.556], [9.542, 9.144, 17.202], [8.313, 9.167, 18.855], [4.514, 7.397, 21.451], [1.919, 6.34, 14.555], [3.153, 9.011, 18.74], [9.58, 10.054, 14.866], [5.96, 5.606, 13.878], [5.628, 5.646, 21.166], [3.098, 2.148, 20.969], [0.707, 0.394, 22.982], [3.098, 5.65, 20.969], [2.051, 8.999, 15.024], [8.397, 3.898, 22.93], [8.106, 5.755, 18.761], [1.852, 5.644, 22.556], [5.956, 3.898, 22.98], [0.377, 9.146, 21.168], [1.422, 9.573, 17.757], [7.101, 5.646, 22.556], [1.852, 2.145, 22.556], [6.923, 5.611, 17.128], [7.101, 2.146, 22.557], [0.706, 3.895, 22.984], [3.147, 3.897, 22.924], [6.978, 7.59, 18.67], [4.343, 7.34, 19.302], [8.348, 2.148, 20.972], [2.896, 5.706, 18.762], [9.33, 0.324, 19.423], [3.148, 7.397, 22.927], [9.764, 7.394, 21.456], [4.515, 3.898, 21.452], [3.879, 0.401, 19.361], [9.585, 4.17, 18.659], [7.294, 10.203, 17.413], [3.197, 2.224, 18.84], [0.376, 5.645, 21.17], [7.98, 8.053, 15.0], [7.048, 4.103, 19.226], [9.544, 7.433, 19.169], [0.376, 2.145, 21.171], [5.69, 0.873, 16.384], [4.358, 3.882, 19.333], [4.432, 5.512, 17.38], [0.708, 7.395, 22.981], [1.853, 9.144, 22.555], [9.764, 3.894, 21.457], [0.136, 6.825, 16.522], [8.398, 7.397, 22.931], [8.398, 0.395, 22.929], [3.297, 7.745, 17.05], [5.37, 7.292, 17.319], [4.516, 0.398, 21.453], [7.312, 1.599, 13.633], [5.627, 9.148, 21.166], [4.397, 2.391, 17.219], [8.348, 5.649, 20.971], [4.753, 9.555, 17.371], [5.796, 2.326, 14.801], [2.795, 1.892, 15.516], [5.151, 8.049, 15.316], [4.772, 3.835, 13.617], [8.359, 2.165, 18.699], [0.233, 4.296, 15.484], [0.387, 7.937, 17.886], [8.174, 8.158, 12.468], [1.799, 3.761, 19.071], [3.801, 0.41, 15.479], [9.912, 1.777, 17.146], [0.012, 2.915, 14.242], [3.09, 3.357, 14.707], [1.895, 5.084, 17.03], [9.248, 8.603, 13.821], [1.69, 7.304, 18.992], [3.675, 9.086, 15.831], [8.836, 2.478, 14.336], [8.151, 9.59, 15.913], [6.94, 0.05, 14.931]]}, "structure_after_r2SCAN": {"cell_angstrom": [10.5, 10.5, 28.0], "elements": "Si Si O O Si O Si O O O O O Si O O O Si O O O O Si O O Si O O O O O Si O O O O O O Si O O Si O O O Si O O O O O O Si O Si O O O Si O Si Si O Si Si Si Si Si O Si O Si O O O O Hf O Hf O O Hf O O Hf Hf Hf O Hf Hf O Hf O O O O O O O O Hf Hf O O O Hf Hf O Hf O O O O O Hf O O Hf Hf O O O Hf O O O O O Hf O O O Hf Hf O O O O Hf Hf Hf O O O O O Al O Ho Ho O Al O O O O Al O O Al O Al O Al O", "tags": "11101100101010010100111100111001100011101110011100100000011110100000011022212222111112112111122221212221221222112112221111211121112221221121212111111111111111111111", "positions_angstrom": [[0.849, 5.757, 15.638], [-0.013, 3.902, 11.07], [9.242, 7.606, 9.837], [8.092, 8.083, 7.483], [0.058, 2.164, 8.564], [7.84, 0.622, 11.961], [3.524, 4.917, 7.509], [3.116, 3.634, 6.564], [2.503, 8.107, 12.541], [4.098, 6.416, 5.017], [4.003, 3.656, 11.186], [0.769, 2.7, 5.588], [1.505, 7.884, 13.784], [2.774, 8.664, 5.987], [2.64, 6.227, 7.15], [7.776, 1.337, 9.35], [5.498, 5.743, 5.649], [10.381, 2.607, 10.09], [1.29, 6.825, 5.061], [4.812, 10.078, 5.581], [3.592, 8.588, 10.15], [2.976, 4.804, 10.547], [0.16, 3.49, 12.574], [1.225, 8.88, 8.836], [6.309, 0.128, 5.775], [5.06, 5.32, 7.156], [5.09, 8.081, 12.226], [1.385, 4.692, 10.696], [3.373, 4.592, 9.029], [6.863, 2.955, 7.218], [2.055, 2.389, 6.544], [5.341, 2.084, 9.29], [6.613, 2.28, 17.161], [10.346, 6.828, 7.402], [1.585, 2.335, 8.102], [8.13, 5.674, 8.496], [0.017, 7.928, 13.248], [8.127, 0.182, 10.463], [5.968, 2.543, 12.054], [6.619, 6.899, 5.593], [0.428, 10.16, 9.517], [10.303, 0.583, 8.334], [7.082, 6.552, 10.705], [3.594, 10.123, 8.016], [2.75, 7.057, 5.756], [6.542, 4.162, 10.074], [3.538, 6.16, 11.186], [7.292, 9.304, 10.146], [6.418, 1.572, 5.016], [9.166, 7.465, 5.161], [9.703, 10.156, 10.558], [3.431, 10.082, 6.41], [10.021, 4.987, 5.651], [7.791, 7.989, 5.876], [2.642, 0.963, 6.046], [6.151, 4.342, 5.042], [6.517, 0.387, 7.36], [3.696, 7.744, 11.53], [9.109, 4.751, 10.787], [2.693, 9.564, 9.261], [5.486, 3.057, 10.605], [9.66, 3.036, 7.571], [7.746, 5.222, 10.02], [9.029, 7.041, 8.322], [10.364, 6.546, 5.791], [6.956, 3.012, 5.585], [6.589, 1.735, 8.246], [8.534, 3.008, 5.189], [9.867, 3.431, 5.996], [1.881, 0.237, 10.11], [7.913, 7.947, 10.78], [7.341, 9.453, 5.323], [5.694, 7.408, 22.817], [8.087, 9.156, 20.81], [2.887, 0.407, 22.764], [5.514, 3.956, 17.557], [5.365, 2.157, 21.006], [9.504, 0.404, 21.295], [5.694, 0.408, 22.817], [2.837, 9.158, 20.808], [0.371, 3.486, 17.328], [1.713, 1.829, 17.085], [0.897, 1.582, 14.769], [0.212, 0.245, 16.19], [6.195, 7.421, 13.71], [6.838, 9.156, 22.394], [9.325, 9.163, 17.068], [8.07, 9.164, 18.706], [4.252, 7.407, 21.29], [1.709, 6.362, 14.417], [2.923, 9.022, 18.586], [9.373, 10.081, 14.742], [5.785, 5.591, 13.807], [5.365, 5.656, 21.005], [2.836, 2.158, 20.808], [0.445, 0.404, 22.82], [2.836, 5.66, 20.808], [1.831, 9.022, 14.9], [8.135, 3.908, 22.769], [7.866, 5.754, 18.605], [1.59, 5.654, 22.395], [5.694, 3.908, 22.819], [0.115, 9.156, 21.007], [1.197, 9.583, 17.62], [6.839, 5.656, 22.395], [1.59, 2.155, 22.395], [6.707, 5.598, 16.967], [6.839, 2.156, 22.396], [0.444, 3.905, 22.823], [2.885, 3.907, 22.763], [6.743, 7.577, 18.532], [4.099, 7.351, 19.147], [8.086, 2.158, 20.811], [2.665, 5.721, 18.606], [9.067, 0.337, 19.267], [2.886, 7.408, 22.766], [9.502, 7.405, 21.295], [4.253, 3.908, 21.291], [3.65, 0.414, 19.205], [9.355, 4.176, 18.517], [7.044, 10.166, 17.272], [2.972, 2.235, 18.682], [0.114, 5.655, 21.008], [7.813, 8.046, 14.914], [6.809, 4.109, 19.066], [9.312, 7.448, 19.014], [0.114, 2.155, 21.01], [5.477, 0.854, 16.248], [4.136, 3.875, 19.167], [4.21, 5.52, 17.241], [0.446, 7.405, 22.82], [1.591, 9.154, 22.394], [9.502, 3.905, 21.296], [-0.085, 6.853, 16.356], [8.135, 7.407, 22.77], [8.136, 0.406, 22.768], [3.072, 7.75, 16.895], [5.147, 7.289, 17.176], [4.254, 0.408, 21.292], [7.159, 1.603, 13.538], [5.365, 9.158, 21.004], [4.147, 2.391, 17.034], [8.086, 5.659, 20.81], [4.508, 9.565, 17.228], [5.634, 2.346, 14.698], [2.625, 1.918, 15.406], [4.96, 8.051, 15.188], [4.618, 3.817, 13.513], [8.155, 2.193, 18.552], [0.03, 4.312, 15.354], [0.156, 7.951, 17.733], [7.994, 8.158, 12.396], [1.568, 3.764, 18.918], [3.602, 0.412, 15.319], [9.692, 1.793, 17.008], [-0.153, 2.92, 14.142], [2.926, 3.38, 14.594], [1.671, 5.11, 16.894], [9.064, 8.614, 13.728], [1.45, 7.309, 18.831], [3.466, 9.093, 15.682], [8.672, 2.504, 14.222], [7.945, 9.599, 15.794], [6.734, 0.038, 14.8]]}, "notes_on_the_results": {"known_limit": "Where our DFT code holds a lanthanide's 4f shell in the core, it uses pslibrary's PAW files with an added f projector. That projector was set by agreement with VASP, so a repeat in VASP isn't wholly independent. "}, "run_times": ["melt and quench of 2 cells with the learned potential PET-MAD, 64 runs (164 atoms): 3,241 to 6,886 s each on 4 vCPUs (AMD EPYC, Intel Xeon).", "r²SCAN relaxation in our DFT code, 128 runs (164 atoms): 120 to 968 s each on 16 vCPUs (AMD EPYC, Intel Xeon).", "HSE06 single point in our DFT code, 4 runs (164 atoms): 566 to 756 s each on 16 vCPUs (AMD EPYC, Intel Xeon)."]}